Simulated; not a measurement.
{"series": "XPS lines: The electrode's outermost N site at interface 1, in a stack of monoclinic ZrO₂(010) between TiN(001) electrodes with 5.5 more O per nm², by what takes it", "what_changes": "what takes it. The atom with the hole differs too, as each member says", "about": "These values are gathered from the members' own records, and the series may have further members that aren't given here. A pair of members is compared in the methods that have both. The methods disagree on it if two put it in opposite orders, each by more than any stated margin, and it's otherwise too close to tell if one is within that margin. Signs are counted likewise. A percentage is null where the mean size is within the margin. Agreement between methods doesn't show that they're right.", "quantities": [{"quantity": "the change that the defect makes in an atom's O 1s binding energy, in eV", "methods_and_checks": ["XPS binding energies by ΔSCF in VASP 6.6.1, with plane waves to 420 eV and PAW potentials, in the meta-GGA r²SCAN, the meta-GGA LAK and the GGA PBEsol, each self-consistent. A binding energy is the total energy with one core electron taken from one atom, less the ground state's, with the atoms held. The valence electrons relax about the hole. The hole is spherical and has no spin, and the other core electrons are frozen, so there are no multiplets, spin–orbit splittings, satellites or widths. The structures were relaxed beforehand in our DFT code's r²SCAN. The runs have the one k-point (¼, ¼, 0), 0.2 eV of Gaussian smearing and no spin. The electron goes to the Fermi level, so the cell stays neutral. The hole's periodic images are removed by this study's own model of a Gaussian charge between grounded plates, with the oxide's calculated optical permittivity. The metal's electrons screen the hole, partly on its own atom, whose gain is counted in the bands within about 1 eV of the Fermi level. Holes are made only in the metal and within about 5.5 Å of it, since in so small a cell a further one and its images can pull the oxide's conduction band down to the Fermi level. The defect has the lowest form that a search found near its site, from starts that were built by rule or proposed by learned potentials. It's named as it was built, and its bonds show what it became. Only a few of the added and near atoms have a hole. Most near ones were picked for a bond to an added atom or for the largest change of their potential in our DFT code, so they aren't typical. The Fermi level sets its charge. Its own images are removed by that model too, with the static permittivity and a charge that is fitted to the far atoms' levels. Each binding energy is calculated as a difference from the same line in a gas, and put on an absolute scale by the measured O 1s at 539.9 eV in H₂O (as given in Huang, J. Chem. Theory Comput., 20, 7990, 2024). A shift uses no measured value. Against measurements, this study's HSE06 values (r²SCAN's at metals) were off on average by 0.32 eV (28.4%) in 55 shifts of atoms at interfaces or defects (with the right sign in 50 of the 51 of 0.3 eV or more), 0.33 eV (12.1%) in 16 shifts between layers (with the right sign in 16 of the 16 of 0.3 eV or more) and 0.42 eV (42% of a typical shift of 1 eV) in 38 lines counted from another element's or from a metal's Fermi level. Our marks are 25% with nine right signs in ten for each of the first two groups, and 0.5 eV for the third. By those, the first misses. Without GeO₂'s values, whose miss led us to change Ge's PAW file, the first group was 0.29 eV (26.6%) off, and the first misses. 49 more measured values have no calculated one. A measured peak's assignment to a bonding is itself often inferred, and some were measured on another shell, as Ga's and Ge's 3d. Of the shifts in the first two groups, O's 12 were 0.50 eV (32.1%) off. As a test of the frozen core, HSE06's shifts between gas molecules were set against all-electron ΔSCF in PySCF: O 1s was, on average over 15 shifts, 0.02 eV (1%) off. Each value is one atom's, in one small model, and atoms of one bonding differ by a few tenths of an eV in a glass. The core is frozen but for the hole."], "members": [{"member": "Al in place of N (built at N100), 2.0 Å into the monoclinic ZrO₂(010) from the electrode's outer plane at interface 1: O121, bonded to the added Al, with bonds to five Ti and one Al", "note": "With the defect, O121 lies 2.8 Å from its own site in the clean stack; Al301 lies 2.1 Å from the site of N100, on which it was put; O121 has moved onto the site of N100; 16 bonds beyond the defect's own atoms have formed or broken, so the changes include a rearrangement of the stack.", "r²SCAN": 1.11, "LAK": 1.13, "PBEsol": 1.05}, {"member": "C in place of N (built at N100), in the electrode's outer plane at interface 1: O292, 2.8 Å from the defect's centre, with bonds to two Zr and one Ti", "r²SCAN": -0.06, "LAK": -0.07, "PBEsol": -0.06}, {"member": "Cl in place of N (built at N100), in the electrode's outer plane at interface 1: O292, 2.7 Å from the defect's centre, with bonds to two Zr and one Ti", "r²SCAN": -0.23, "LAK": -0.22, "PBEsol": -0.21}, {"member": "F in place of N (built at N100), in the electrode's outer plane at interface 1: O292, 2.8 Å from the defect's centre, with bonds to two Zr and one Ti", "r²SCAN": -0.33, "LAK": -0.32, "PBEsol": -0.31}, {"member": "a vacancy of N (built at N100), in the electrode's outer plane at interface 1: O292, 0.1 Å from the defect's centre, with bonds to five Ti", "note": "With the defect, O292 lies 2.9 Å from its own site in the clean stack; O292 has moved onto the site of N100; 7 bonds beyond the defect's own atoms have formed or broken, so the changes include a rearrangement of the stack.", "r²SCAN": 0.48, "LAK": 0.54, "PBEsol": 0.44}], "agreement": {"margin": 0.1, "all methods": {"on_each_member's_sign": {"agree": 4, "disagree": 0, "too_close_to_tell": 1}, "on_each_pair's_order": {"agree": 9, "disagree": 0, "too_close_to_tell": 1}}, "LAK against r²SCAN": {"on_each_member's_sign": {"agree": 4, "disagree": 0, "too_close_to_tell": 1}, "on_each_pair's_order": {"agree": 9, "disagree": 0, "too_close_to_tell": 1}, "mean_difference": 0.018, "mean_absolute_difference_as_percent_of_the_mean_size": 5.0, "mean_absolute_difference_in_changes_between_members_as_percent_of_their_mean_size": 4.2}, "PBEsol against r²SCAN": {"on_each_member's_sign": {"agree": 4, "disagree": 0, "too_close_to_tell": 1}, "on_each_pair's_order": {"agree": 9, "disagree": 0, "too_close_to_tell": 1}, "mean_difference": -0.012, "mean_absolute_difference_as_percent_of_the_mean_size": 6.3, "mean_absolute_difference_in_changes_between_members_as_percent_of_their_mean_size": 6.1}}}, {"quantity": "the change that the defect makes in an atom's Ti 2p binding energy, in eV", "methods_and_checks": ["XPS binding energies by ΔSCF in VASP 6.6.1, with plane waves to 420 eV and PAW potentials, in the meta-GGA r²SCAN, the meta-GGA LAK and the GGA PBEsol, each self-consistent. A binding energy is the total energy with one core electron taken from one atom, less the ground state's, with the atoms held. The valence electrons relax about the hole. The hole is spherical and has no spin, and the other core electrons are frozen, so there are no multiplets, spin–orbit splittings, satellites or widths. The structures were relaxed beforehand in our DFT code's r²SCAN. The runs have the one k-point (¼, ¼, 0), 0.2 eV of Gaussian smearing and no spin. The electron goes to the Fermi level, so the cell stays neutral. The hole's periodic images are removed by this study's own model of a Gaussian charge between grounded plates, with the oxide's calculated optical permittivity. The metal's electrons screen the hole, partly on its own atom, whose gain is counted in the bands within about 1 eV of the Fermi level. Holes are made only in the metal and within about 5.5 Å of it, since in so small a cell a further one and its images can pull the oxide's conduction band down to the Fermi level. The defect has the lowest form that a search found near its site, from starts that were built by rule or proposed by learned potentials. It's named as it was built, and its bonds show what it became. Only a few of the added and near atoms have a hole. Most near ones were picked for a bond to an added atom or for the largest change of their potential in our DFT code, so they aren't typical. The Fermi level sets its charge. Its own images are removed by that model too, with the static permittivity and a charge that is fitted to the far atoms' levels. Each binding energy is calculated as a difference from the same line in a gas, and put on an absolute scale by the measured Ti 2p₃/₂ at 465.4 eV in TiCl₄ (as given in Kahk, Faraday Discuss., 236, 364, 2022). A shift uses no measured value. Against measurements, this study's HSE06 values (r²SCAN's at metals) were off on average by 0.32 eV (28.4%) in 55 shifts of atoms at interfaces or defects (with the right sign in 50 of the 51 of 0.3 eV or more), 0.33 eV (12.1%) in 16 shifts between layers (with the right sign in 16 of the 16 of 0.3 eV or more) and 0.42 eV (42% of a typical shift of 1 eV) in 38 lines counted from another element's or from a metal's Fermi level. Our marks are 25% with nine right signs in ten for each of the first two groups, and 0.5 eV for the third. By those, the first misses. Without GeO₂'s values, whose miss led us to change Ge's PAW file, the first group was 0.29 eV (26.6%) off, and the first misses. 49 more measured values have no calculated one. A measured peak's assignment to a bonding is itself often inferred, and some were measured on another shell, as Ga's and Ge's 3d. As a test of the frozen core, HSE06's shifts between gas molecules were set against all-electron ΔSCF in PySCF: Ti 2p was, in one shift, 0.29 eV (7%) too large. Each value is one atom's, in one small model, and atoms of one bonding differ by a few tenths of an eV in a glass. The core is frozen but for the hole."], "members": [{"member": "Al in place of N (built at N100), 2.0 Å into the monoclinic ZrO₂(010) from the electrode's outer plane at interface 1: Ti111, 3.1 Å from the defect's centre, with bonds to four N and two O", "note": "With the defect, O121 lies 2.8 Å from its own site in the clean stack; Al301 lies 2.1 Å from the site of N100, on which it was put; O121 has moved onto the site of N100; 16 bonds beyond the defect's own atoms have formed or broken, so the changes include a rearrangement of the stack.", "r²SCAN": -0.49, "LAK": -0.51, "PBEsol": -0.45}, {"member": "C in place of N (built at N100), in the electrode's outer plane at interface 1: Ti103, bonded to the added C, with bonds to four N, two O and one C", "r²SCAN": -0.2, "LAK": -0.18, "PBEsol": -0.22}, {"member": "Cl in place of N (built at N100), in the electrode's outer plane at interface 1: Ti85, bonded to the added Cl, with bonds to five N and one Cl", "r²SCAN": -0.26, "LAK": -0.27, "PBEsol": -0.22}, {"member": "F in place of N (built at N100), in the electrode's outer plane at interface 1: Ti112, bonded to the added F, with bonds to four N, one F and one O", "r²SCAN": -0.23, "LAK": -0.24, "PBEsol": -0.23}, {"member": "O in place of N (built at N100), in the electrode's outer plane at interface 1: Ti103, bonded to the added O, with bonds to four N and three O", "r²SCAN": 0.04, "LAK": 0.01, "PBEsol": 0.09}, {"member": "a vacancy of N (built at N100), in the electrode's outer plane at interface 1: Ti103, 2.2 Å from the defect's centre, with bonds to four N and two O", "note": "With the defect, O292 lies 2.9 Å from its own site in the clean stack; O292 has moved onto the site of N100; 7 bonds beyond the defect's own atoms have formed or broken, so the changes include a rearrangement of the stack.", "r²SCAN": -0.53, "LAK": -0.56, "PBEsol": -0.48}, {"member": "a vacancy of N (built at N100), in the electrode's outer plane at interface 1: Ti104, 2.4 Å from the defect's centre, with bonds to four N and three O", "note": "With the defect, O292 lies 2.9 Å from its own site in the clean stack; O292 has moved onto the site of N100; 7 bonds beyond the defect's own atoms have formed or broken, so the changes include a rearrangement of the stack.", "r²SCAN": -0.03, "LAK": -0.04, "PBEsol": -0.01}], "agreement": {"margin": 0.1, "all methods": {"on_each_member's_sign": {"agree": 5, "disagree": 0, "too_close_to_tell": 2}, "on_each_pair's_order": {"agree": 16, "disagree": 0, "too_close_to_tell": 5}}, "LAK against r²SCAN": {"on_each_member's_sign": {"agree": 5, "disagree": 0, "too_close_to_tell": 2}, "on_each_pair's_order": {"agree": 16, "disagree": 0, "too_close_to_tell": 5}, "mean_difference": -0.0129, "mean_absolute_difference_as_percent_of_the_mean_size": 7.3, "mean_absolute_difference_in_changes_between_members_as_percent_of_their_mean_size": 7.4}, "PBEsol against r²SCAN": {"on_each_member's_sign": {"agree": 5, "disagree": 0, "too_close_to_tell": 2}, "on_each_pair's_order": {"agree": 16, "disagree": 0, "too_close_to_tell": 5}, "mean_difference": 0.0257, "mean_absolute_difference_as_percent_of_the_mean_size": 12.4, "mean_absolute_difference_in_changes_between_members_as_percent_of_their_mean_size": 12.3}}}]}